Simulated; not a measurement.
{"formula": "CoGeO3", "space_group": "C2/c", "property": "surface energy and band edges", "of": {"face": "(0 1 0)", "termination": "2 O, with Co at 0.11 Å beneath it as cut"}, "method": {"name": "r²SCAN+U (U = 2.3 eV on Co) on a slab", "program": "dft", "known_error": "Magnets with a gap are untested, and on ten faces of other crystals ionisation energies were on average 0.8 eV too low in r²SCAN and 0.4 eV off in HSE06, and up to 1.7 and 1.1 too low. No slab in those tests had a U."}, "notes": ["The slab was started in the crystal's magnetic order, and no other was tried at the face.", "The moments are sizes, for each element's outermost atoms, however deep those lie. Each is within a sphere whose radius is about 0.4 of its atom's shortest bond, so a change in that bond at the face changes the value by that alone.", "The cut parts a slightly buckled plane of atoms, and a face that ends in the whole plane can have very different values.", "The cut breaks 16.3 Co–O (2.06 to 2.12 Å) bonds per nm², for the two new faces together.", "The slab is bare and stoichiometric. A learned potential (PET-OMat) chose its cut and starting positions, from which r²SCAN+U relaxed it, with its middle held. A reconstruction may have been missed.", "The remaining notes are on the crystal's structure and ground state.", "A real form can lie above another if it is made at high pressure or temperature. DFT can also misrank two forms, as r²SCAN puts rutile above anatase, and hcp Co above bcc.", "In our tests on oxides, the gap in r²SCAN with a U missed measured ones by 0.5 eV on average, and was about as often too wide as too narrow.", "r²SCAN+U can choose the wrong magnetic order, or give one to a crystal that really has none."], "caution": "Some of these results are doubtful; see the notes after them.", "structure": {"cell": {"a": 9.638, "b": 9.051, "c": 5.184, "beta": 101.18}, "sites": [["Co", "4e", 0, 0.0923, 0.25], ["Co", "4e", 0, 0.731, 0.25], ["Ge", "8f", 0.1984, 0.4063, 0.2875], ["O", "8f", 0.1176, 0.2564, 0.1178], ["O", "8f", 0.1172, 0.0908, 0.635], ["O", "8f", 0.139, 0.4326, 0.5931]], "relaxed_in": "r²SCAN+U (U = 2.3 eV on Co)", "starting_structure": "a measured one from the Crystallography Open Database", "slab": {"atoms": 120, "thickness_A": 27.2, "surface_cell": {"a": 5.18, "b": 9.64, "gamma": 78.8}}}, "values": {"surface_energy_J_per_m2": 0.95, "ionisation_energy_eV": 6.34, "electron_affinity_eV": 4.19, "gap_at_face_eV": 2.15, "tensile_surface_stress_averaged_over_directions_N_per_m": 1.2, "outer_atoms_move_out_from_slab_middle_A": {"O": -0.05}, "moment_within_spheres_of_topmost_atoms_μB": {"Co": 2.5}, "their_moment_within_spheres_in_the_crystal_μB": {"Co": 2.6}}, "ground_state": {"method": "r²SCAN+U", "program": "dft", "energy_above_hull_meV_per_atom": 12, "magnetic_order": "antiferromagnetic"}, "notes_on_the_results": {"notes": ["A calculation of the band edges in HSE06 failed.", "In the slab's middle, the orbitals that have a U started from the crystal's own filling. Near its faces they went on from a thinner slab's, which had started from that too. The free atoms were slightly shaken. Some or all of the outer Co ions ended in another filling than the crystal's. The outer ions' other fillings weren't searched, and one may lie lower.", "The remaining notes are on the crystal's structure and ground state.", "Another structure of this formula, one built by analogy with a form of MnGeO₃, in space group R-3, lies 8 meV per atom below the crystal."]}, "run_times": {"this_property": ["The learned potential PET-OMat, first guess at the structure, which DFT may not use (40 atoms): 10 s on 4 vCPUs (AMD EPYC).", "The learned potential PET-OMat, screening and relaxations of candidate slabs, 5 runs: from 13 s (at most 96 atoms) to 18 min (at most 200 atoms, 11 faces) on 16 vCPUs (AMD EPYC), summing to 27 min.", "r²SCAN+U relaxation in a fixed cell, 9 runs (spin-polarised): from 2.0 min (40 atoms, 32 k-points, 5 steps) to 24 min (120 atoms, 8 k-points, cell with vacuum, 5 steps) on 16 vCPUs (Intel Xeon), summing to 95 min.", "r²SCAN+U single point, 12 runs (spin-polarised): from 19 s (40 atoms, 45 k-points) to 11 min (160 atoms, 9 k-points, cell with vacuum) on 16 vCPUs, summing to 51 min.", "r²SCAN+U single point with band energies, 4 runs (spin-polarised): from 19 s (40 atoms, 16 k-points, bands at 1 k-point) to 14 min (160 atoms, 9 k-points, bands at 14 k-points, cell with vacuum) on 16 vCPUs (Intel Xeon), summing to 38 min.", "HSE06 single point with band energies (40 atoms, 16 k-points, bands at 1 k-point, spin-polarised): 77 s on 32 vCPUs (AMD EPYC).", "HSE06 single point, with its SCF unconverged, 5 runs (spin-polarised, cell with vacuum): from 7.9 min (80 atoms, 3 k-points) to 53 min (120 atoms, 4 k-points) on 32 vCPUs, summing to 1.9 h.", "HSE06 single point, out of memory (120 atoms, 4 k-points, spin-polarised, cell with vacuum): 89 s on 16 vCPUs (Intel Xeon).", "Together these used 118 vCPU-hours.", "These runs were for 3 cuts of its faces together."]}}